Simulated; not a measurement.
{"formula": "RbMgAsI6", "space_group": "P312", "property": "point defect", "of": {"defect": "interstitial I"}, "method": {"name": "DD-RSH-CAM supercell at one k-point, with the atoms held where r²SCAN+rVV10 left them after a search in PBEsol, and corrected for its size", "program": "VASP 6.6.1, with our DFT code for the band gap and the permittivities, and pydefect 0.10.1 for the correction"}, "notes": ["Charges from +1 to −1 were calculated, in a supercell of 54 atoms whose images lie 12.9 Å apart. There, at one mean-value k-point, away from Γ, VASP relaxed nine defect structures with PBEsol, and then, with r²SCAN+rVV10, the best at each charge that the defect held. A relaxation stops, often at its first step in the second functional, once it is predicted to gain under 4 meV more in the first or 8 meV in the second, and that gain is counted. One that runs out of steps may have up to 50 meV left. The size correction (after Kumagai and Oba) uses a static permittivity of 5.6 to 13.1 by axis.", "Only its likeliest places were calculated, so a lower one may have been missed. Only the nearest neighbours are listed, so longer bonds may be left out.", "The remaining notes are on the crystal's structure and ground state.", "The gap of a halide in r²SCAN+rVV10 is typically 25 to 35% too narrow, by our tests.", "With spin–orbit coupling a gap in r²SCAN+rVV10 is usually too narrow, so it needn't be nearer the real one than the gap without."], "caution": "Some of these results are doubtful; see the notes after them.", "values": {"host_band_gap_eV": 4.02, "stable_charges": [1, -1], "further_charges_may_be_stable": true, "transition_levels": [{"charges": "+1/-1", "above_valence_band_eV": 2.11, "below_conduction_band_eV": 1.91}]}, "structure": {"cell": {"a": 7.432, "c": 7.933}, "sites": [["Rb", "1a", 0, 0, 0], ["Mg", "1d", "1/3", "2/3", 0.5], ["As", "1f", "2/3", "1/3", 0.5], ["I", "6l", 0.3695, 0.003, 0.7104]], "relaxed_in": "r²SCAN+rVV10", "starting_structure": "a calculated one from the Alexandria database"}, "ground_state": {"method": "r²SCAN+rVV10", "program": "our DFT code", "energy_above_hull_meV_per_atom": 56, "magnetic_order": "none"}, "notes_on_the_results": {"notes": ["VASP then ran DD-RSH-CAM on three of the defect's structures and on the perfect cell, with the atoms held. Those are the states that were stable in r²SCAN or might become so, and the hybrid hasn't tested any other charge. The valence-band top is the perfect cell's highest level, moved by r²SCAN's step from its k-point to the true top, and the gap of 4.0 eV is DD-RSH-CAM's by our DFT code. These values leave out spin–orbit coupling, which narrows the ground state's gap by 0.27 eV. DD-RSH-CAM's share of exact exchange falls from 100% at short range to 23% at long range, which is the inverse of the crystal's electronic permittivity, and is half way between at 0.4 Å.", "As the Fermi level rises through the gap, the defect's charge goes from +1 to −1. (+1/−1) lies 2.11 eV above the valence-band top and 1.91 eV below the conduction-band bottom. It takes more than one electron at once, but there the charge 0 lies 0.08 eV higher, so near that a negative U isn't shown.", "Counting from the valence-band top, the study from r²SCAN+rVV10's energies, in HSE06's gap of 3.2 eV, has (+1/0) at 1.64 eV; (0/−1) at 1.68 eV. That puts (+1/0) 1.57 eV and (0/−1) 1.54 eV below HSE06's conduction-band bottom.", "At a charge of −1, it has 6 I at 3.67 to 3.73 Å, 3 Rb at 3.94 to 4.00 Å and 2 Mg at 4.15 Å. At a charge of +1, it has 2 I at 2.95 Å.", "At a charge of +1 at least one starting structure didn't settle, or rearranged the whole cell, and is left out."], "on_the_method": {"known_error": "This sort of defect wasn't checked systematically, but donors' levels deeper than 0.1 eV were 0.4 eV from measured ones on average, and anion vacancies' 0.2 eV."}}, "run_times": {"this_property": ["Our DFT code, r²SCAN DFPT permittivity and Born charges with their ground state (9 atoms, 4×4×4 k-mesh, further k-points of its own for the field's response): 33 s on 16 vCPUs (Intel Xeon).", "Our DFT code, RPA@r²SCAN dielectric matrix at one q-point with its ground state (9 atoms, 4 k-points, 1,583 empty bands, 150 eV screening cutoff): 83 s on 16 vCPUs (Intel Xeon).", "Our DFT code, DD-RSH-CAM single point (9 atoms, 3×3×3 k-mesh): 84 s on 16 vCPUs (Intel Xeon).", "Our DFT code, DD-RSH-CAM's screened stand-in single point with band energies (9 atoms, 3×3×3 k-mesh, bands at 4 k-points): 3.2 min on 16 vCPUs (Intel Xeon).", "Our DFT code, r²SCAN single point, 2 runs (9 atoms): 11 s (3×3×3 k-mesh) and 23 s (5×5×5 k-mesh) on 4 vCPUs (Intel Xeon).", "Our DFT code, r²SCAN single point with band energies, 4 runs (9 atoms): from 13 s (4×4×4 k-mesh, bands at 4 k-points) to 30 s (3×3×3 k-mesh, bands at 36 k-points) on 4 vCPUs (Intel Xeon), summing to 1.7 min.", "Our DFT code, HSE06 single point with band energies (9 atoms, 3×3×3 k-mesh, bands at 4 k-points): 74 s on 16 vCPUs (Intel Xeon).", "Our DFT code, r²SCAN DFPT Γ-point phonons, permittivity and Born charges with their ground state (9 atoms, 4×4×4 k-mesh, further k-points of its own for the field's response): 75 s on 16 vCPUs (Intel Xeon).", "pydefect, finite-size charge corrections, 11 runs: 2 to 3 s each on 4 vCPUs, summing to 27 s.", "Its runs, timed or not, include those on the perfect crystal, and the semilocal search for the defect's structures."]}}